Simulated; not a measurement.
{"reaction": "[GaH2(OMe)]2 → 2 GaH2(OMe)", "what": "Splitting the dimer of dihydrido(methoxo)gallium, in the gas", "ligands": {"OMe": "methoxo"}, "about": "Each species is calculated as one uncharged molecule in vacuum, in its lowest form found, whatever its form in a real solid, liquid or vapour. Molecules are chosen to fill series, and some have never been made.", "series": ["Splitting the dimer of MH2(OMe), in the gas", "Splitting the dimer of Ga(OMe)Z2, in the gas", "Splitting the dimer of GaH2Z, in the gas"], "method": {"program": "The DFT code, in Gaussian basis sets, with all electrons and scalar relativity (X2C).", "structures": "Shapes, conformers and spins were searched with the learned potential OrbMol-v2. The lowest few of each spin were then relaxed in PBE0-D3(BJ), which also gave the harmonic vibrations. That used x2c-TZVPPall on C and H, and the energies' basis on other atoms.", "energies": "Single points on those structures, each with a search for lower electronic states, in x2c-TZVPPall (quadruple zeta from K on) with added diffuse functions, and with no counterpoise correction. Open shells are unrestricted, and so is a singlet where that lowers it. Each species has the spin that is lowest in ωB97M-V, which is the main method. ωB97M(2) is a double hybrid.", "CCSD(T)": "On restricted Hartree–Fock orbitals, in x2c-TZVPPall, plus MP2's change on going to x2c-QZVPPall with added diffuse functions. Hf to Hg instead have cc-pwCVTZ-PP and cc-pwCVQZ-PP, with core potentials. The valence is correlated, with any shells just under it, and the rest is frozen. It isn't extrapolated to a complete basis.", "thermal_terms": "An ideal gas at 1 bar, of rigid rotors with PBE0-D3(BJ)'s unscaled harmonic vibrations. The entropy of modes under about 100 cm⁻¹ is damped by Grimme's formula. Only one conformer counts, so entropies and free energies of floppy molecules are rough. All the methods share these terms, and the spin–orbit shift.", "charges_and_bond_orders": "Intrinsic charges and spin populations come from the DFT code's own form of intrinsic atomic orbitals, and bond orders are Wiberg–Mayer indices in similar orbitals.", "spin_orbit_coupling": "Only degenerate radicals' first-order lowering is counted, from their PBE0 orbitals, or for a free atom from the DFT code's built-in PBE atom."}, "check_against_measurements": "This reaction counts as unchecked, as the check had too few cases like it. On 20 measured enthalpies of splitting dimers (halides of Li, Na, K, Al, Ga, In, Sn and Fe, and Al2Me6), ωB97M-V is off by a mean of 5 kJ/mol (3.1%), and passes the marks that were set beforehand.", "check_of_the_search": "Of 139 random reactions that were searched again, with 2.5 times the effort and other random starts, 0 of 263 species and 2 of 32 saddles came out over 4 kJ/mol lower. The largest fall in a barrier was 41 kJ/mol (13%). The reaction enthalpies moved by a mean of 0.1 kJ/mol (0.04%). That leaves out 1 whose repeat hadn't ended.", "products_less_reactants": {"enthalpy_at_298_K_kJ_per_mol": {"ωB97M-V": 186.9, "PBE0-D3(BJ)": 181.4, "r²SCAN-D4": 188.6, "ωB97M(2)": 189.1, "CCSD(T)": 193.6}, "agreement": "The 5 values agree on its sign. They span 12 kJ/mol, or 7% of ωB97M-V's.", "its_parts_kJ_per_mol": {"ωB97M-V electronic energy": 194.8, "spin–orbit shift": 0.0, "PBE0-D3(BJ) zero-point energy": -9.2, "heating to 298 K": 1.3}, "PBE0-D3(BJ)_entropy_at_298_K_J_per_mol_K": 186, "ωB97M-V_Gibbs_energy_at_1_bar_kJ_per_mol": {"298 K": 131, "500 K": 92, "700 K": 54}, "D3(BJ)_dispersion's_part_of_PBE0's_value_kJ_per_mol": 13.7}, "ceilings_on_the_rate": {"method": "A rough ceiling, as no path was searched: the equilibrium constant, times the rate at which the two products would rejoin if every collision of hard spheres 5 Å across did so, and at most kT/h. A barrier to rejoining, a change of spin or the need to line up makes the real rate lower, perhaps by powers of ten. It's the forward rate alone, in the high-pressure limit, so a small molecule at a reactor's pressure can be far slower, and a surface far faster. The rates aren't checked against measurements, and an error of 10 kJ/mol changes one 8-fold at 300 °C. The methods share their entropies, whose error can be tenfold too, and isn't in the spread.", "200 °C": {"log10_of_the_rate_per_s": {"ωB97M-V": -1.3, "PBE0-D3(BJ)": -0.7, "r²SCAN-D4": -1.5, "ωB97M(2)": -1.6, "CCSD(T)": -2.1}, "spread_across_methods_in_powers_of_ten": 1.3, "in_ωB97M-V": {"set_by": "the products' parting", "ΔH_kJ_per_mol": 185, "log10_of_the_prefactor_of_exp(−ΔH/RT)_per_s": 19.1}}, "300 °C": {"log10_of_the_rate_per_s": {"ωB97M-V": 2.3, "PBE0-D3(BJ)": 2.8, "r²SCAN-D4": 2.1, "ωB97M(2)": 2.1, "CCSD(T)": 1.7}, "spread_across_methods_in_powers_of_ten": 1.1, "in_ωB97M-V": {"set_by": "the products' parting", "ΔH_kJ_per_mol": 183, "log10_of_the_prefactor_of_exp(−ΔH/RT)_per_s": 19.0}}, "400 °C": {"log10_of_the_rate_per_s": {"ωB97M-V": 4.8, "PBE0-D3(BJ)": 5.2, "r²SCAN-D4": 4.7, "ωB97M(2)": 4.6, "CCSD(T)": 4.3}, "spread_across_methods_in_powers_of_ten": 0.9, "in_ωB97M-V": {"set_by": "the products' parting", "ΔH_kJ_per_mol": 182, "log10_of_the_prefactor_of_exp(−ΔH/RT)_per_s": 18.9}}}, "species": [{"species": "[GaH2(OMe)]2", "name": "dihydrido(methoxo)gallium dimer", "formula": "C2H10Ga2O2", "spin": "singlet", "starts_relaxed": {"by the learned potential": 64, "by DFT, until clearly higher": 1}, "in_PBE0-D3(BJ)": {"bonds_to_the_centre": [{"ligand": "H", "count": 4, "distances_Å": {"Ga–H": 1.549}, "bond_order": 0.92, "relaxed_force_constant_N_per_m": 231, "ligand's_intrinsic_charge_e": -0.16}, {"ligand": "OMe", "count": 2, "binds": "bridging", "distances_Å": {"Ga–O": [1.949, 1.949]}, "sum_of_those_bonds'_orders": 0.98, "ligand's_intrinsic_charge_e": -0.37}], "angles_degrees": {"H–Ga–H": [129], "H–Ga–O": [107, 111], "O–Ga–O": [82]}, "distance_between_the_centres_Å": 2.942, "bond_order_between_the_centres": 0.03, "centre's_charge_e": {"intrinsic": 0.7, "Bader": 1.46}, "dipole_moment_D": 0.04, "highest_filled_level_eV": -7.7, "orbital_gap_eV": 7.15, "zero_point_energy_kJ_per_mol": 298.7, "entropy_at_298_K_J_per_mol_K": 420, "strongest_harmonic_infrared_bands_[cm⁻¹,km/mol]": [[516, 284], [696, 329], [732, 202], [1094, 391], [1998, 617]], "atoms_Å": "Ga 0.000 0.000 0.000; H 0.044 0.388 -1.499; H 0.363 0.856 1.239; C 1.855 -1.951 1.165; O 0.765 -1.770 0.282; H 1.604 -1.636 2.183; H 2.711 -1.369 0.819; H 2.144 -3.004 1.186; Ga -0.901 -2.747 0.546; H -0.955 -3.166 2.036; H -1.256 -3.576 -0.714; C -2.778 -0.776 -0.557; O -1.665 -0.970 0.294; H -2.568 -1.112 -1.577; H -3.637 -1.331 -0.173; H -3.043 0.283 -0.584"}}, {"species": "GaH2(OMe)", "name": "dihydrido(methoxo)gallium", "formula": "CH5GaO", "spin": "singlet", "starts_relaxed": {"by the learned potential": 24, "by DFT, until clearly higher": 3}, "in_PBE0-D3(BJ)": {"bonds_to_the_centre": [{"ligand": "H", "count": 1, "distances_Å": {"Ga–H": 1.549}, "bond_order": 0.91, "relaxed_force_constant_N_per_m": 231, "ligand's_intrinsic_charge_e": -0.17}, {"ligand": "H", "count": 1, "distances_Å": {"Ga–H": 1.539}, "bond_order": 0.94, "relaxed_force_constant_N_per_m": 242, "ligand's_intrinsic_charge_e": -0.15}, {"ligand": "OMe", "count": 1, "distances_Å": {"Ga–O": 1.775}, "bond_order": 0.9, "relaxed_force_constant_N_per_m": 376, "ligand's_intrinsic_charge_e": -0.43}], "angles_degrees": {"H–Ga–H": [131], "H–Ga–O": [114, 115]}, "centre's_charge_e": {"intrinsic": 0.75, "Bader": 1.38}, "dipole_moment_D": 1.14, "highest_filled_level_eV": -7.87, "orbital_gap_eV": 6.61, "zero_point_energy_kJ_per_mol": 144.8, "entropy_at_298_K_J_per_mol_K": 303, "strongest_harmonic_infrared_bands_[cm⁻¹,km/mol]": [[623, 196], [722, 108], [1133, 171], [1997, 117], [2045, 139]], "atoms_Å": "Ga 0.000 0.000 0.000; H -0.509 -1.209 0.824; H -0.741 0.952 -0.955; C 2.590 -0.380 0.994; O 1.729 0.363 0.172; H 3.040 0.272 1.749; H 3.400 -0.810 0.395; H 2.083 -1.201 1.516"}}], "notes_on_the_results": {"remarks": ["The dimer is bridged by 2 OMe."]}, "run_times": ["search over shapes, conformers and spins, with the learned potential OrbMol-v2, 2 runs (8 to 16 atoms): 19 to 178 s each on 4 vCPUs (AMD EPYC, Intel Xeon).", "PBE0-D3(BJ) relaxations and vibrations, in the DFT code (16 atoms): 160 s on 8 vCPUs (AMD EPYC).", "single points in four functionals, with PBE0's charges and bond orders, in the DFT code (16 atoms): 79 s on 8 vCPUs (AMD EPYC).", "PBE0-D3(BJ) relaxations and vibrations, in the DFT code (8 atoms): 187 s on 4 vCPUs (AMD EPYC).", "single points in four functionals, with PBE0's charges and bond orders, in the DFT code (8 atoms): 42 s on 4 vCPUs (AMD EPYC).", "CCSD(T) in a triple-zeta basis, and MP2 in a quadruple-zeta one, in the DFT code (16 atoms): 216 s on 16 vCPUs (AMD EPYC).", "CCSD(T) in a triple-zeta basis, and MP2 in a quadruple-zeta one, in the DFT code (8 atoms): 20 s on 8 vCPUs (AMD EPYC)."]}